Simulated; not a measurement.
{"step": "RhCl(CO)* → Rh(CO)* + Cl*", "face": "Rh(111)", "about": "Part of a network of reactions for the thermal atomic layer deposition of Rh on itself. The slab was cut from the crystal at rev-vdW-DF2's lattice (a = 3.811 Å), and is 6.6 Å thick, with its lowest 50% of atoms held. In rev-vdW-DF2's tests of this slab with Cl, CO and an adatom, a finer k-mesh than the energies' moved an energy of adsorption by up to 0.01 eV (0.6%), a wider cell (where the site was the same) by 0.04 eV (2.1%), and more held layers by 0.06 eV (3.0%), where the percentages are of those energies' mean size. The clean slab has no moment in rev-vdW-DF2, but r²SCAN+rVV10 has a magnetic state that is 3 meV an atom lower, which isn't used.", "method": "Plane-wave PAW DFT in our DFT code. rev-vdW-DF2 made the structures and vibrations, from starts that learned potentials proposed, and r²SCAN+rVV10, optB88-vdW and RPBE are single points on those structures. optB88-vdW is close kin to rev-vdW-DF2, so their agreement shows little, and RPBE has no dispersion, so it binds large fragments too weakly. A star marks what is adsorbed. Each fragment is alone in its cell on a clean face, where a film that grows is crowded and rough. Energies are electronic, with no zero-point energy unless they say so. The slab is Rh64, with its lowest 32 atoms held, in a cell of 1.01 nm² by 22.5 Å, with a dipole correction. Its k-mesh is 2×2 shifted for structures and 3×3 shifted for energies, which are extrapolated from a Gaussian smearing of 0.2 eV. Each energy had a search for lower electronic states. rev-vdW-DF2's also tested for a magnet, and the other methods have spin only where it found one. Wavenumbers are with the slab held still, so by the reduced mass the stretch of a bond to one of its atoms is too low, by up to about half where that atom is much the lighter. Reactants and products are each at their lowest found, and apart, from runs that aren't among those timed here. Atoms count as bonded within 1.22 times the sum of their covalent radii plus 0.1 Å, and hollows of different stacking aren't told apart.", "search": "The learned potential PET-MAD began 18 scans and 40 guesses with the bonds half made, and refined the lowest, which it also tried at 24 other places. Another learned potential climbed from 32 copies of the lowest tops. DFT tried 3 of the lowest paths, and a lower one may exist. Moves between sites and conformers are taken to be faster than the step. One calculator jumped between all these structures, which is the likely cause of any warning on its trajectory's energy.", "known_errors": ["Against 15 barriers of small molecules on Ru, Rh, Ir and NiAl, derived from measurements (three are those of functionals that match molecular beams, one of them RPBE), the mean absolute error was 0.41 eV (46% of the mean size) in rev-vdW-DF2, 0.50 (55%) in r²SCAN+rVV10, 0.35 (39%) in optB88-vdW and 0.16 (18%) in RPBE. On average rev-vdW-DF2 put the 7 from the gas 0.56 eV (77%) too low, the 5 splittings on the surface 0.29 eV (31%) too low and the 3 recombinations 0.28 eV (22%) too high. In rev-vdW-DF2, 29 differences between them of over 0.2 eV (0.87 on average) were 58% off, and 86% had the right sign. So rev-vdW-DF2 missed our pass mark (0.2 eV and 25%, with differences under 50% off and 85% right in sign). RPBE met it. Trends between faces are barely tested. No measured case had a halogen, a precursor or a large ligand, or was on Mo or a silicide.", "In all 26 whole reactions that were checked against tabulated enthalpies (of metal halides, carbonyls and RuO₄), all four methods put the way from the gaseous precursor to the film too far uphill, by a mean 1.6 to 1.9 eV a molecule (47% to 57% of the mean size). Their spread doesn't show this error, and how it's shared among the steps is unknown.", "A random 162 steps were searched again on PET-MAD alone, about three times as hard and from another seed. In rev-vdW-DF2 its top was over 0.1 eV lower (about 14% of a typical barrier) in 24, and that much higher in 11. Only 10 of the lower ones were converged saddles that lead to the products, and those were at most 0.5 eV lower.", "As a test of the program alone, VASP made r²SCAN+rVV10 single points on the same structures for 1099 steps of smaller fragments without spin. Its barriers differed from our DFT code's by a mean 0.004 eV (0.6% of their mean size), and by at most 0.03."], "outcome": "The top is a saddle that was converged on DFT's forces, with a negative curvature along its mode. DFT relaxations from its two sides gave the structures before and after it. Those could stop at 0.05 eV/Å, so either may be a shelf and no true minimum.", "top_above_the_reactants_eV": {"rev-vdW-DF2": 0.44, "r²SCAN+rVV10": 0.44, "optB88-vdW": 0.45, "RPBE": 0.47, "range": "0.03 eV, 7% of their mean size (0.01 eV without RPBE)"}, "reaction_energy_eV": {"rev-vdW-DF2": 0.31, "r²SCAN+rVV10": 0.3, "optB88-vdW": 0.35, "RPBE": 0.37, "range": "0.07 eV, 21% of their mean size (0.05 eV without RPBE)", "signs": "agree"}, "rates": {"about": "By transition-state theory, at kT/h over the highest in free energy of the top and the two sides, with no tunnelling, diffusion or count of equivalent paths. Where two fragments meet, a constant is per site, and is to be multiplied by both coverages. The adsorbate's atoms vibrate harmonically on a rigid slab, with imaginary modes and those under 50 cm⁻¹ raised to that, which understates the entropy of what is loosely bound.", "°C": [200, 300, 400], "forward": {"rev-vdW-DF2_zero_point_change_to_the_top_eV": -0.01, "rev-vdW-DF2_prefactor_over_the_top_at_300_°C_per_s": "4.0e+12", "log10_rate_constant_per_s": {"rev-vdW-DF2": [8.1, 8.9, 9.4], "r²SCAN+rVV10": [8.0, 8.8, 9.4], "optB88-vdW": [7.9, 8.8, 9.4], "RPBE": [7.7, 8.6, 9.2], "range": [0.4, 0.3, 0.2], "range_without_RPBE": [0.2, 0.1, 0.0]}}, "backward": {"rev-vdW-DF2_zero_point_change_to_the_top_eV": -0.01, "rev-vdW-DF2_prefactor_over_the_top_at_300_°C_per_s": "4.0e+12", "log10_rate_constant_per_s": {"rev-vdW-DF2": [11.3, 11.5, 11.7], "r²SCAN+rVV10": [11.2, 11.5, 11.6], "optB88-vdW": [11.7, 11.8, 12.0], "RPBE": [11.6, 11.8, 11.9], "range": [0.5, 0.3, 0.4], "range_without_RPBE": [0.5, 0.3, 0.4]}}}, "in_rev-vdW-DF2": {"apart": {"RhCl(CO)*": "Rh to 3 Rh; C to 1 Rh; Cl to 1 Rh", "Rh(CO)*": "Rh to 3 Rh; C to 1 Rh", "Cl*": "Cl to 3 Rh"}, "along_the_path": {"before": {"eV_against_the_top_on_the_structures_mesh": -0.4, "parting_Rh1–Cl4_Å": 2.34, "bonded": "Rh to 3 Rh; C to 1 Rh; Cl to 1 Rh"}, "top": {"eV_against_the_top_on_the_structures_mesh": 0.0, "parting_Rh1–Cl4_Å": 3.17, "bonded": "Rh to 3 Rh; C to 1 Rh; Cl to 2 Rh"}, "after": {"eV_against_the_top_on_the_structures_mesh": -0.06, "parting_Rh1–Cl4_Å": 3.74, "bonded": "Rh to 3 Rh; C to 1 Rh; Cl to 3 Rh"}}, "at_the_top": {"bonds_to_the_slab_Å": {"Rh1–Rh(s)": [2.48, 2.53, 2.74], "C2–Rh(s)": [1.97], "Cl4–Rh(s)": [2.39, 2.44]}, "own_bonds_Å": {"Rh1–C2": 1.96, "C2–O3": 1.18}, "bader_charge_e": -0.46, "bader_charges_e": {"Rh1": 0.2, "C2": 0.82, "O3": -1.08, "Cl4": -0.4}, "work_function_eV": {"clean": 5.43, "with_it": 5.38}, "d_band_centre_of_the_bonded_atoms_when_clean_eV": -1.77, "largest_move_of_a_slab_atom_Å": 0.23, "wavenumbers_cm-1": "79i 40 67 92 132 173 204 228 384 403 457 1787", "structure_Å": "Rh1 0.00 0.00 2.03; C2 -1.79 -0.78 2.19; O3 -2.44 -0.98 3.16; Cl4 3.14 0.39 2.00; Rh(s) 0.88 -1.04 -0.03; Rh(s) -0.51 1.43 0.01; Rh(s) -1.82 -0.96 0.23; Rh(s) 3.56 -1.01 0.05; Rh(s) 2.17 1.38 0.05"}}, "run_times": ["a search for a fragment's poses with the learned potential PET-MAD (68 atoms): 409 s on 16 vCPUs (AMD EPYC).", "a search for a step's saddles with the learned potential PET-MAD (68 atoms): 786 s on 16 vCPUs (AMD EPYC).", "rev-vdW-DF2 search for a saddle and its ends in our DFT code, with the learned potential PET-MAD choosing the steps (68 atoms): 831 s on 16 vCPUs (AMD EPYC).", "rev-vdW-DF2 relaxation of a slab in our DFT code (64 atoms): 27 s on 16 vCPUs (AMD EPYC).", "rev-vdW-DF2 single point on a slab in our DFT code, with a search for lower electronic states, 3 runs (64 to 68 atoms): 21 to 350 s each on 16 vCPUs (AMD EPYC).", "r²SCAN+rVV10 single point on a slab in our DFT code, with a search for lower electronic states, 2 runs (64 to 68 atoms): 103 to 193 s each on 16 vCPUs (AMD EPYC).", "optB88-vdW single point on a slab in our DFT code, with a search for lower electronic states, 2 runs (64 to 68 atoms): 43 to 78 s each on 16 vCPUs (AMD EPYC).", "RPBE single point on a slab in our DFT code, with a search for lower electronic states, 2 runs (64 to 68 atoms): 26 to 63 s each on 16 vCPUs (AMD EPYC).", "searches for saddles and their ends with a learned potential, and not DFT (68 atoms): 26 s on one shared H100.", "rev-vdW-DF2 force constants of an adsorbate by finite differences in our DFT code (68 atoms): 379 s on 16 vCPUs (AMD EPYC)."]}